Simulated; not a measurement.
{"material": "amorphous SiO₂/largely crystalline HfO₂ with an oxide layer of 75% Pr and 25% Sc", "family": "dipole layers between amorphous silica and largely crystalline hafnia", "design": {"dopant": "Pr", "codopant": "Sc", "share": 25}, "added_cations_1e14_per_cm2": {"Pr": 5.44, "Sc": 1.81}, "method": "Learned potentials made this structure. NEP89 quenched the two films, and PET-MAD relaxed them, and then, with every mass set to 25 u, melted the middle of the stack at 5000 K, held it at 3200 K for 4.5 ps, cooled it to 1400 K in 9 ps and then to 100 K, and relaxed it. r²SCAN in our DFT code at 500 eV (PAW, Γ point, dipole correction) then relaxed it for up to 12 steps, towards 0.12 eV/Å. Atoms tagged 0 stayed where the potentials put them, and those tagged 2 moved as one body. The undoped stacks' and crystalline oxides' values were calculated beforehand in our DFT code, with the same PAW files. A threshold shift is the vacuum step of a blank, which is the same stack with a layer of HfO₂, less this stack's. The learned potential is poor for open 4f shells, so it melted La in place of Pr, and only the DFT relaxation tells the two apart. There Pr is trivalent, with its 4f electrons held in the core, so their levels are left out of the gap.", "check_against_measurements": "This method missed its check: for six elements, differences between mean shifts were 0.32 V off, where 0.25 was allowed and predicting no change gives 0.44. That supports a large change's direction, and not its size. The other quantities are unchecked. No measured shift was compared for Pr. Measured with Sc alone, in other stacks: −0.05 V for a whole film of its oxide, with fixed charge taken out (Adachi et al., ECS Transactions 11(4), 157, 2007).", "limits": "There is no silicon channel, gate metal or fixed charge, and the layer was put at the interface by hand. The potentials have no explicit long-range electrostatics. PET-MAD's energies favour large dipoles more than r²SCAN's do, so it probably exaggerates differences between layers. The slab's free faces can set its gap. The melt's height is fixed by an assumed volume for each oxide, which the added thickness mostly repeats.", "note": "This is one small glass. Its step scatters from glass to glass by 0.6 to 1.2 V, depending on the layer, so only the mean of many is a prediction. A state's shares are as our DFT code divides it among the atoms, and another division would give other shares.", "caution": "Some of these results are doubtful; see the notes after them.", "zero_of_the_shifts": "The blank only adds HfO₂ to HfO₂, which should shift nothing, yet its vacuum step lies 0.26 ± 0.05 V from that of the stack with no layer, for an unknown cause. So the zero of these shifts is unsure by about that much, and those from the blank were mostly more negative than the measured ones.", "threshold_shift_of_all_cells_V": {"mean": -0.651, "standard_error": 0.072, "cells": 128, "mean_from_the_stack_with_no_layer": -0.387}, "r2SCAN": {"vacuum_step_hafnia_less_silica_eV": -1.448, "slab_gap_eV": 3.733, "highest_filled_state_shares": {"Si": 0.0, "O": 0.91, "Hf": 0.02, "Pr": 0.06, "Sc": 0.0}, "lowest_empty_state_shares": {"Si": 0.0, "O": 0.4, "Hf": 0.6, "Pr": 0.0, "Sc": 0.0}, "threshold_shift_V": -0.857, "largest_force_left_eV_per_angstrom": 0.407, "dopants": {"Pr": {"effective_coordination_number": 5.84, "oxygen_bond_angstrom": 2.421, "share_of_its_oxygens_on_Si": 0.54, "share_of_its_oxygens_on_Hf": 0.5}, "Sc": {"effective_coordination_number": 6.21, "oxygen_bond_angstrom": 2.151, "share_of_its_oxygens_on_Si": 0.25, "share_of_its_oxygens_on_Hf": 0.67}}, "Si_O_Si_bridges": 41, "oxygens_on_one_Si": 14, "O_O_bonds": 0}, "structure_from_the_learned_potentials": {"cell_angstrom": [10.5, 10.5, 29.0], "elements": "Si O Si Si Si O O Si O O Si O O O O O Si O Si O O O O Si O Si Si O O O O Si O O O Si Si Si O O O Si Si Si Si O Si O O O O O O Si O O Si O O O O O O O O O Si O O Si O O Hf Hf O O O O Hf O Hf O O O O O O O Hf O O O O Hf Hf O O O Hf Hf O O Hf Hf O O O Hf O O O O O O O Hf Hf O Hf O O O O O O O O Hf O Hf O Hf Hf O O Hf O Hf O Hf O Hf Hf O Pr O O Pr Pr O O Pr O O Sc O O O O Pr O O Pr Sc", "tags": "00010100000110000111010101100011010000111011011010101100001101001110101121222121112211121121222212212221221122112221221111221112121121122122111111111111111111111111", "positions_angstrom": [[4.517, 4.554, 6.013], [3.075, 4.313, 6.707], [4.161, 9.939, 6.03], [6.613, 6.85, 10.802], [8.043, 7.101, 6.096], [4.046, 0.401, 10.09], [4.951, 3.144, 5.357], [3.866, 0.668, 8.511], [1.1, 3.578, 8.373], [8.564, 9.489, 8.462], [5.426, 1.963, 6.374], [10.37, 8.282, 10.195], [1.612, 4.209, 12.086], [9.339, 2.092, 8.102], [1.422, 2.11, 6.266], [8.844, 5.83, 5.5], [1.598, 0.598, 6.847], [5.582, 7.511, 11.84], [3.121, 10.253, 11.264], [9.255, 10.18, 11.032], [9.036, 8.365, 6.158], [6.124, 1.026, 12.298], [6.899, 2.22, 6.939], [3.539, 2.895, 14.948], [2.257, 0.732, 8.325], [2.268, 5.259, 13.171], [8.866, 8.968, 9.95], [7.51, 6.721, 7.594], [4.508, 1.939, 7.728], [8.569, 0.456, 6.205], [9.825, 5.228, 12.191], [8.471, 5.741, 12.895], [5.689, 4.797, 7.12], [3.618, 7.067, 16.867], [2.621, 10.382, 5.811], [6.006, 6.187, 7.892], [9.541, 4.578, 6.215], [8.461, 1.982, 6.72], [3.334, 6.181, 12.38], [5.887, 6.185, 9.509], [7.651, 8.03, 10.404], [9.264, 9.726, 6.994], [4.901, 0.978, 13.336], [8.539, 1.168, 15.966], [1.624, 3.633, 6.82], [1.508, 10.436, 10.991], [0.246, 9.444, 11.314], [5.227, 0.574, 5.559], [4.796, 2.523, 13.946], [0.638, 4.596, 5.956], [1.28, 6.158, 14.097], [5.017, 7.252, 7.172], [7.385, 5.713, 11.655], [4.099, 7.618, 12.527], [9.304, 4.631, 7.849], [4.519, 5.859, 5.022], [5.155, 7.275, 5.545], [0.322, 10.137, 7.039], [3.81, 3.164, 16.499], [3.336, 8.68, 11.528], [6.736, 7.377, 5.161], [8.44, 0.793, 14.386], [4.384, 8.617, 5.124], [4.37, 9.854, 7.67], [2.438, 1.741, 14.843], [9.963, 3.491, 10.33], [0.045, 3.838, 11.829], [8.979, 3.137, 5.698], [4.311, 8.067, 14.029], [10.008, 3.449, 8.734], [3.463, 0.577, 12.616], [10.071, 2.594, 12.744], [3.664, 2.946, 22.458], [1.914, 4.796, 20.095], [8.907, 1.535, 21.972], [3.666, 1.574, 23.932], [1.916, 4.064, 22.155], [3.6, 0.644, 19.964], [0.165, 2.95, 22.453], [8.692, 5.822, 18.64], [5.346, 10.124, 19.893], [6.222, 8.836, 16.365], [5.412, 1.536, 21.972], [3.661, 6.834, 23.903], [2.034, 1.148, 18.087], [3.5, 8.662, 20.351], [7.441, 6.677, 16.296], [1.919, 9.321, 22.144], [5.417, 4.678, 19.972], [7.178, 3.732, 20.446], [7.164, 4.395, 23.976], [3.704, 5.748, 20.224], [3.66, 4.392, 23.978], [0.167, 8.204, 22.424], [5.412, 5.542, 23.541], [8.912, 4.061, 22.161], [8.951, 8.59, 18.302], [3.67, 9.63, 23.962], [8.917, 0.28, 23.549], [0.404, 2.411, 18.074], [5.412, 4.062, 22.166], [0.166, 4.394, 23.97], [7.167, 8.201, 22.428], [6.973, 7.716, 17.859], [0.163, 6.834, 23.896], [5.41, 6.789, 21.95], [1.846, 8.976, 18.169], [9.047, 4.354, 19.956], [5.421, 9.319, 22.146], [1.916, 6.794, 21.945], [0.262, 3.108, 20.196], [3.763, 3.286, 20.307], [7.161, 1.576, 23.933], [0.168, 9.632, 23.962], [0.166, 1.575, 23.923], [8.826, 9.807, 19.954], [3.668, 8.202, 22.425], [7.161, 6.834, 23.904], [7.001, 1.939, 18.198], [5.123, 8.8, 18.467], [0.2, 3.851, 16.66], [7.679, 2.569, 16.101], [8.908, 6.79, 21.946], [7.171, 9.631, 23.967], [5.586, 3.453, 18.408], [5.232, 0.913, 18.11], [10.177, 1.133, 16.339], [1.916, 5.542, 23.534], [0.206, 7.23, 16.689], [7.161, 2.948, 22.459], [0.132, 8.657, 20.34], [0.08, 9.446, 16.987], [8.914, 5.542, 23.536], [7.138, 8.645, 20.257], [1.826, 6.333, 18.722], [5.419, 0.28, 23.55], [1.92, 1.538, 21.97], [3.714, 2.282, 18.47], [8.916, 9.319, 22.144], [1.919, 0.28, 23.548], [10.364, 0.345, 18.977], [1.851, 10.12, 19.741], [3.758, 7.266, 18.851], [5.721, 6.317, 18.806], [8.582, 4.81, 16.359], [7.887, 0.374, 17.196], [2.065, 3.707, 18.408], [2.015, 5.434, 16.465], [3.884, 9.274, 16.061], [0.413, 9.056, 12.856], [7.977, 4.626, 13.954], [7.642, 2.48, 13.059], [5.255, 0.035, 14.572], [9.331, 9.123, 15.438], [10.398, 7.046, 18.893], [1.406, 9.413, 15.438], [7.234, 0.685, 19.79], [8.774, 7.156, 13.589], [8.845, 2.973, 18.451], [0.673, 0.759, 14.027], [2.992, 4.339, 14.335], [0.09, 5.61, 20.358], [7.136, 8.844, 14.446], [0.094, 7.827, 14.511]]}, "structure_after_r2SCAN": {"cell_angstrom": [10.5, 10.5, 29.0], "elements": "Si O Si Si Si O O Si O O Si O O O O O Si O Si O O O O Si O Si Si O O O O Si O O O Si Si Si O O O Si Si Si Si O Si O O O O O O Si O O Si O O O O O O O O O Si O O Si O O Hf Hf O O O O Hf O Hf O O O O O O O Hf O O O O Hf Hf O O O Hf Hf O O Hf Hf O O O Hf O O O O O O O Hf Hf O Hf O O O O O O O O Hf O Hf O Hf Hf O O Hf O Hf O Hf O Hf Hf O Pr O O Pr Pr O O Pr O O Sc O O O O Pr O O Pr Sc", "tags": "00010100000110000111010101100011010000111011011010101100001101001110101121222121112211121121222212212221221122112221221111221112121121122122111111111111111111111111", "positions_angstrom": [[4.517, 4.554, 6.013], [3.075, 4.313, 6.707], [4.161, 9.939, 6.03], [6.39, 6.994, 10.78], [8.043, 7.101, 6.096], [3.979, 0.389, 10.09], [4.951, 3.144, 5.357], [3.866, 0.668, 8.511], [1.1, 3.578, 8.373], [8.564, 9.489, 8.462], [5.426, 1.963, 6.374], [10.233, 8.346, 10.33], [1.27, 4.475, 12.174], [9.339, 2.092, 8.102], [1.422, 2.11, 6.266], [8.844, 5.83, 5.5], [1.598, 0.598, 6.847], [5.256, 7.739, 11.613], [2.899, 10.484, 11.243], [9.072, 10.284, 11.017], [9.036, 8.365, 6.158], [5.76, 1.774, 12.183], [6.899, 2.22, 6.939], [2.978, 3.147, 14.902], [2.257, 0.732, 8.325], [1.95, 5.569, 13.18], [8.75, 9.021, 9.985], [7.51, 6.721, 7.594], [4.508, 1.939, 7.728], [8.569, 0.456, 6.205], [9.526, 5.577, 12.004], [8.3, 6.163, 12.861], [5.689, 4.797, 7.12], [3.064, 7.513, 16.78], [2.621, 10.382, 5.811], [6.006, 6.187, 7.892], [9.541, 4.578, 6.215], [8.461, 1.982, 6.72], [3.052, 6.43, 12.37], [5.829, 6.18, 9.496], [7.493, 8.105, 10.367], [9.264, 9.726, 6.994], [4.585, 1.384, 13.168], [7.976, 1.72, 15.966], [1.624, 3.633, 6.82], [1.313, 10.567, 10.839], [0.086, 9.613, 11.331], [5.227, 0.574, 5.559], [4.346, 2.738, 14.106], [0.638, 4.596, 5.956], [0.979, 6.529, 14.064], [5.017, 7.252, 7.172], [7.04, 5.942, 11.817], [3.91, 7.816, 12.518], [9.304, 4.631, 7.849], [4.519, 5.859, 5.022], [5.155, 7.275, 5.545], [0.322, 10.137, 7.039], [3.138, 3.315, 16.486], [3.076, 8.975, 11.754], [6.736, 7.377, 5.161], [7.911, 1.173, 14.438], [4.384, 8.617, 5.124], [4.37, 9.854, 7.67], [1.8, 2.14, 14.57], [9.906, 3.632, 10.315], [-0.286, 4.133, 11.833], [8.979, 3.137, 5.698], [4.292, 8.145, 14.023], [10.008, 3.449, 8.734], [3.166, 1.022, 12.434], [9.561, 2.984, 12.763], [3.044, 3.448, 22.406], [1.326, 5.275, 20.041], [8.287, 2.038, 21.921], [3.046, 2.076, 23.88], [1.297, 4.566, 22.104], [2.997, 1.057, 19.948], [-0.455, 3.452, 22.402], [8.045, 6.444, 18.608], [4.762, 10.54, 19.825], [5.86, 9.463, 16.437], [4.793, 2.038, 21.92], [3.042, 7.336, 23.851], [1.384, 1.487, 18.074], [2.881, 9.086, 20.294], [6.921, 7.227, 16.172], [1.299, 9.823, 22.092], [4.768, 5.123, 19.924], [6.573, 4.15, 20.333], [6.545, 4.897, 23.925], [3.106, 6.216, 20.215], [3.041, 4.894, 23.926], [-0.452, 8.706, 22.372], [4.793, 6.044, 23.49], [8.293, 4.563, 22.11], [8.456, 9.128, 18.176], [3.05, 10.132, 23.91], [8.297, 0.782, 23.498], [-0.18, 2.892, 18.104], [4.792, 4.564, 22.114], [-0.453, 4.897, 23.919], [6.547, 8.703, 22.376], [6.467, 8.145, 17.826], [-0.456, 7.336, 23.844], [4.79, 7.291, 21.898], [1.001, 9.28, 18.272], [8.434, 4.971, 19.916], [4.802, 9.821, 22.095], [1.297, 7.296, 21.894], [-0.384, 3.678, 20.176], [3.155, 3.732, 20.291], [6.542, 2.078, 23.882], [-0.451, 10.134, 23.91], [-0.454, 2.077, 23.871], [8.243, 10.26, 19.886], [3.049, 8.704, 22.374], [6.542, 7.337, 23.853], [6.43, 2.487, 18.407], [4.497, 9.242, 18.374], [-0.28, 4.214, 16.645], [7.243, 3.162, 15.866], [8.289, 7.293, 21.895], [6.551, 10.133, 23.916], [4.924, 3.901, 18.381], [4.714, 1.38, 18.181], [9.63, 1.627, 16.325], [1.296, 6.044, 23.483], [-0.386, 7.26, 16.52], [6.542, 3.45, 22.407], [-0.505, 9.133, 20.331], [-0.394, 10.143, 16.956], [8.294, 6.044, 23.485], [6.533, 9.096, 20.158], [1.312, 6.711, 18.605], [4.8, 0.782, 23.499], [1.3, 2.04, 21.919], [3.103, 2.633, 18.472], [8.297, 9.821, 22.093], [1.3, 0.782, 23.496], [9.75, 0.907, 19.076], [1.224, 10.532, 19.789], [3.193, 7.704, 18.765], [5.124, 6.743, 18.748], [8.19, 5.344, 16.394], [7.366, 1.061, 17.281], [1.512, 4.09, 18.42], [1.526, 5.719, 16.404], [3.566, 9.571, 15.818], [0.255, 9.427, 12.91], [7.94, 5.168, 14.056], [7.166, 3.083, 13.307], [4.952, 0.196, 14.17], [8.998, 9.566, 15.392], [9.953, 7.582, 18.691], [1.01, 9.829, 15.554], [6.641, 1.143, 19.866], [8.565, 7.642, 13.422], [8.256, 3.616, 18.38], [-0.03, 1.081, 13.966], [2.666, 4.695, 14.386], [-0.491, 6.18, 20.217], [6.805, 9.09, 14.482], [-0.21, 8.188, 14.589]]}, "notes_on_the_results": {"known_limit": "Where our DFT code holds a lanthanide's 4f shell in the core, it uses pslibrary's PAW files with an added f projector. That projector was set by agreement with VASP, so a repeat in VASP isn't wholly independent. "}, "run_times": ["melt and quench of 2 cells with the learned potential PET-MAD, 64 runs (164 atoms): 2,229 to 6,141 s each on 4 vCPUs (AMD EPYC, Intel Xeon).", "r²SCAN relaxation in our DFT code, 128 runs (164 atoms): 141 to 1,591 s each on 16 vCPUs (AMD EPYC, Intel Xeon).", "HSE06 single point in our DFT code, 4 runs (164 atoms): 401 to 1,098 s each on 16 vCPUs (AMD EPYC, Intel Xeon)."]}